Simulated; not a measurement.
{"formula": "V2W3Cr4", "space_group": "P-3m1", "property": "magnetic moments under pressure", "method": {"name": "r²SCAN, from cells of slightly less and more volume with the shape and atoms relaxed, at 0 K", "program": "dft", "known_error": "In our tests of r²SCAN on three strongly magnetic metals, the net moment's fall with pressure was within 12% of the measured one in two of them, but three times too small in YFe₂, and in 29 crystals whose d ln m/d ln V was 1 or more, another meta-GGA found no magnetic order in half, and typically differed by a factor of two in the rest."}, "notes": ["The values leave out spin–orbit coupling.", "The remaining notes are on the crystal's structure and ground state.", "r²SCAN puts the magnetic metals Cr, Fe and Co too low in energy beside many of their compounds, so one that has been made can seem unstable, most of all where that element is among its competing phases.", "r²SCAN can give a metal moments that are too large, or that the real one lacks, and can choose the wrong order."], "values": {"log_moment_slope_with_log_volume": 11.5, "hydrostatic_bulk_modulus_GPa": 190}, "structure": {"cell": {"a": 4.234, "c": 7.819}, "sites": [["V", "2d", "1/3", "2/3", 0.2152], ["W", "1a", 0, 0, 0], ["W", "2d", "1/3", "2/3", 0.563], ["Cr", "2c", 0, 0, 0.332], ["Cr", "2d", "1/3", "2/3", 0.8902]], "relaxed_in": "r²SCAN", "starting_structure": "a calculated one from the Alexandria database"}, "ground_state": {"method": "r²SCAN", "program": "dft", "energy_above_hull_meV_per_atom": 119, "magnetic_order": "antiferromagnetic"}, "notes_on_the_results": {"notes": ["With 2% less and more volume (steps of 0.02 in ln V), and the shape and atoms relaxed, in the same magnetic order, the pressure changes by +4.03 and −3.59 GPa, which is a bulk modulus of 190 GPa. Each 1% of volume changes a by 0.32% and c by 0.37%.", "The integral of the spin density's size, which is 0.80 μB per atom, changes by −25.04% when squeezed and by +21.10% when stretched, so d ln m/d ln V is 11.54."]}, "run_times": {"this_property": ["r²SCAN relaxation in a fixed cell, 9 runs (18 atoms, 450 k-points, spin-polarised): from 27 s (2 steps) to 41 s (3 steps) on 16 vCPUs, summing to 5.5 min."]}}